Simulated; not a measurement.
{"formula": "CdO", "space_group": "Fm-3m", "property": "the elastic constants, and the bulk, shear and Young's moduli, in a hybrid", "method": {"name": "small strains in a hybrid, starting from the crystal as relaxed in r²SCANh", "program": "dft", "run_in": "r²SCANh", "as_run": ["The DFT code strained the relaxed crystal in r²SCANh. Its stresses aren't corrected for its coarse k-mesh, since r²SCAN's gap is so narrow that a strain may close it."], "in_general": "The crystal is strained slightly along each independent direction, in the hybrid that relaxed it and its own magnetic order. Each cell's atoms are relaxed on a coarse k-mesh, and r²SCAN's change of stress on a fine one corrects for that, except in a magnetic or correlated insulator, or where a strain nearly closes r²SCAN's gap. The moduli are Hill's means at 0 K. The DFT code relaxes the crystal and each strained cell's atoms, and gives the stresses. Our own scripts combine them and fit the constants."}, "caution": "Some of these results are doubtful; see the notes after them.", "values": {"bulk_modulus_in_GPa": 154, "shear_modulus_in_GPa": 56, "Young's_modulus_in_GPa": 149}, "structure": {"cell": {"a": 4.692}, "sites": [["Cd", "4a", 0, 0, 0], ["O", "4b", 0.5, 0.5, 0.5]], "relaxed_in": "r²SCANh", "starting_structure": "a measured one from the Crystallography Open Database"}, "notes_on_the_results": {"notes": ["The DFT code strained the relaxed crystal in r²SCANh. Its stresses aren't corrected for its coarse k-mesh, since r²SCAN's gap is so narrow that a strain may close it.", "Elastic constants in GPa (atoms relaxed under strains of about 1%): C₁₁ = 228, C₁₂ = 116, C₄₄ = 55.7.", "A polycrystal, by Hill's mean: bulk modulus 154 GPa, shear modulus 55.8 GPa, Young's modulus 149 GPa, Poisson's ratio 0.34."]}, "run_times": {"this_calculation": ["r²SCANh relaxation in a fixed cell for the elastic constants, 3 runs (2 atoms, 7×7×7 k-mesh, 1 step): 9 to 20 s each on 16 vCPUs (AMD EPYC), summing to 38 s."]}}